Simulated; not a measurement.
{"formula": "Mg5RhPd6", "space_group": "Immm", "property": "electric field gradients and quadrupole couplings", "method": {"name": "r²SCAN", "program": "our DFT code", "known_error": "In our tests on 74 crystals, 83 quadrupole couplings of various elements lay typically 10% from the measured ones, and within 25% four times in five, though small ones can be far off."}, "notes": ["The gradients are for atoms at rest. Vzz is the tensor's principal value of largest size. A coupling is the size of eQVzz/h, for the isotope's tabulated quadrupole moment Q (Stone, IAEA, INDC(NDS)-0833, 2021). A site's number counts its element's sites in the structure's order."], "caution": "Some of these results are doubtful; see the notes after them.", "values": {"sites": {"Mg1": {"Vzz_1e21_V_per_m2": 0.72, "asymmetry": 0.19, "Vzz_axis": "along c", "isotope": "25Mg", "quadrupole_coupling_size_MHz": 3.46, "highest_NQR_line_MHz": 1.03}, "Mg2": {"Vzz_1e21_V_per_m2": 0.22, "asymmetry": 0.66, "Vzz_axis": "along a", "isotope": "25Mg", "quadrupole_coupling_size_MHz": 1.05, "highest_NQR_line_MHz": 0.292}, "Mg3": {"Vzz_1e21_V_per_m2": -0.3, "asymmetry": 0.8, "Vzz_axis": "along b", "isotope": "25Mg", "quadrupole_coupling_size_MHz": 1.45, "highest_NQR_line_MHz": 0.397}, "Rh": {"Vzz_1e21_V_per_m2": -1.92, "asymmetry": 0.7}, "Pd1": {"Vzz_1e21_V_per_m2": -5.54, "asymmetry": 0.26, "isotope": "105Pd", "quadrupole_coupling_size_MHz": 88.4, "highest_NQR_line_MHz": 26.2}, "Pd2": {"Vzz_1e21_V_per_m2": 5.49, "asymmetry": 0.51, "isotope": "105Pd", "quadrupole_coupling_size_MHz": 87.7, "highest_NQR_line_MHz": 25.1}}}, "structure": {"cell": {"a": 4.226, "b": 6.987, "c": 12.502}, "sites": [["Mg", "2a", 0, 0, 0], ["Mg", "4i", 0, 0, 0.3514], ["Mg", "4j", 0.5, 0, 0.1731], ["Rh", "2d", 0.5, 0, 0.5], ["Pd", "4h", 0, 0.2696, 0.5], ["Pd", "8l", 0, 0.24, 0.1676]], "relaxed_in": "r²SCAN", "starting_structure": "a calculated one from the Alexandria database"}, "ground_state": {"method": "r²SCAN", "program": "our DFT code", "energy_above_hull_meV_per_atom": 51, "magnetic_order": "none"}, "notes_on_the_results": {"notes": ["The gradient at Pd1 and Pd2 is what is left of large parts that cancel. In our repeats of gradients over 0.3 × 10²¹ V/m² that passed our other checks, our DFT code's and VASP's sizes differed by over a quarter at 3 of 36 sites of Pd and 12 of 55 of Pt.", "At Rh, Pd1 and Pd2, a coarser mesh of k-points may change the gradient by up to a quarter, or by 0.04 × 10²¹ V/m² where it is small.", "Where the asymmetry is near 1, Vzz's sign and axis say little."]}, "run_times": {"this_property": ["Our DFT code, r²SCAN single point with electric field gradients (12 atoms, 1,080 k-points): 17 s on 16 vCPUs (AMD EPYC).", "Our DFT code, r²SCAN single point with electric field gradients (12 atoms, 480 k-points): 40 s on 4 vCPUs (Intel Xeon).", "Together these used 7.2 vCPU-minutes."]}}